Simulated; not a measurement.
{"formula": "Rb2CdP2Se6", "space_group": "P2_1/c", "property": "relaxed structure and formation energy", "method": {"name": "r²SCAN+rVV10", "program": "dft"}, "notes": ["A learned potential took the relaxation's first steps, and DFT finished it. No distortion of lower symmetry was looked for, except any that an order of spins or orbitals brings, so the crystal may be unstable against one.", "The hull is built from a list of measured and predicted phases of these elements, in the same method. Most of those were relaxed by a learned potential and then loosely by DFT, which in a few left the potential's cell as it was.", "A label such as Se1 counts that element's sites, in the structure's order.", "Our list of phases has no other structure of this formula, so none was compared.", "The gap in r²SCAN+rVV10 is typically 20 to 30% too narrow, by our tests."], "values": {"formation_energy_eV_per_atom": -0.738, "energy_above_hull_meV_per_atom": 0, "cohesive_energy_eV_per_atom": 3.13, "band_gap_eV": 2.24, "gap_is_direct": false, "least_direct_gap_eV": 2.34, "density_g_per_cm3": 4.26, "volume_Å3_per_atom": 29.06, "magnetic_order": "none", "dimensions_of_bonding": 3, "is_polar": false, "nearest_neighbours_Å": {"P–Se": 2.18, "Cd–Se": 2.78, "Rb–Se": 3.45}, "neighbours": {"Rb": "10 Se at 3.45 to 4.06 Å [2 more Se at 4.49 to 4.63 Å]", "Cd": "6 Se (2 at 2.78, 2 at 2.82 and 2 at 2.97 Å) [CdSe₆ octahedron, angles 77 to 103°]", "P": "3 Se (2 at 2.18 and 1 at 2.19 Å) and 1 P at 2.28 Å", "Se1": "1 P at 2.19 Å, 1 Cd at 2.82 Å (P–Se–Cd 79°) and 3 Rb (1 at 3.45 and 2 at 3.80 Å)", "Se2": "1 P at 2.18 Å, 1 Cd at 2.97 Å (P–Se–Cd 75°) and 4 Rb at 3.51 to 4.06 Å", "Se3": "1 P at 2.18 Å, 1 Cd at 2.78 Å (P–Se–Cd 99°) and 3 Rb (1 at 3.60, 1 at 3.61 and 1 at 3.67 Å)"}, "shortest_distances_of_other_pairs_Å": {"Cd–P": 3.21, "Rb–P": 4.03}, "lowest_mixture_of_other_formulas": [{"formula": "Rb4P2Se6", "space_group": "P2_1/c", "share_of_atoms": 0.545, "formation_energy_eV_per_atom": -0.981, "structure_is_by_analogy": true}, {"formula": "Cd2P2Se6", "space_group": "R-3", "share_of_atoms": 0.455, "formation_energy_eV_per_atom": -0.413, "structure_is_from": "the Materials Project"}], "energy_above_that_mixture_meV_per_atom": -15}, "measured": ["Measured: band gap 2.58 eV (monoclinic).", "Measured: density 4.18 g/cm³ (monoclinic, from X-ray cell).", "Measured: density 4.18 g/cm³ (monoclinic, calculated from X-ray cell).", "Measured: optical gap 2.66 eV (monoclinic, single crystal, single-crystal transmission)."], "structure": {"cell": {"a": 6.638, "b": 12.644, "c": 9.325, "beta": 125.24}, "sites": [["Rb", "4e", 0.2758, 0.1816, 0.5171], ["Cd", "2a", 0, 0, 0], ["P", "4e", 0.351, 0.5409, 0.3732], ["Se", "4e", 0.0446, 0.0713, 0.7331], ["Se", "4e", 0.2423, 0.6801, 0.4522], ["Se", "4e", 0.4707, 0.0729, 0.2587]], "relaxed_in": "r²SCAN+rVV10", "before_relaxation": {"source": "a calculated one from the Materials Project", "space_group": "P2_1/c", "cell": {"a": 6.763, "b": 12.945, "c": 9.725, "beta": 125.42}, "sites": [["Rb", "4e", 0.2784, 0.1788, 0.5211], ["Cd", "2a", 0, 0, 0], ["P", "4e", 0.3521, 0.5407, 0.3768], ["Se", "4e", 0.0467, 0.0692, 0.7385], ["Se", "4e", 0.2426, 0.6778, 0.4518], ["Se", "4e", 0.4699, 0.0736, 0.2498]]}}, "notes_on_the_results": {"notes": ["Through its 6 Se, Cd shares edges with 2 P, and corners with 2 P. Through its 3 Se, P shares an edge with 1 Cd, and a corner with 1 Cd. That count leaves out Rb.", "The formation energy is relative to bcc Rb, hcp Cd, black P (measured enthalpies usually start from red P or else from white P, which lies higher) and trigonal Se.", "The relaxed crystal is itself among the listed phases, one from the Materials Project, and the Materials Project or the COD lists a sample in its space group.", "No moments survive from a start with parallel spins.", "The band gap is indirect, from Γ to a point near k = (0.19, 0, −0.6). The least direct gap lies at a point near k = (0.29, 0, −0.57). Here k is in the reciprocal axes of the conventional cell."], "on_the_method": {"known_error": "On compounds with a large volume per atom in our tests, it missed measured formation enthalpies by 0.06 eV per atom and volumes by 1.7% on average. Its competing phases and elements may have used any of our builds. Put on one zero, their energies agreed within 0.13 meV per atom in nine of ten, but about one magnetic run in fifty ended in another state."}}, "run_times": {"relaxation_and_ground_state": ["r²SCAN+rVV10 single point, 2 runs (22 atoms): 15 s (20 k-points, spin-polarised) and 23 s (60 k-points) on 16 vCPUs (AMD EPYC).", "r²SCAN+rVV10 relaxation (22 atoms, 20 k-points, 7 steps): 22 s on 16 vCPUs (AMD EPYC).", "r²SCAN+rVV10 single point with band energies, 2 runs (22 atoms, 18 k-points): 17 s (bands at 25 k-points) and 21 s (bands at 58 k-points) on 16 vCPUs (AMD EPYC).", "Together these used 26 vCPU-minutes."]}}